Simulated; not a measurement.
{"formula": "CoRhPd", "space_group": "I4mm", "property": "band gap", "method": {"name": "HSE06, without phonons or spin–orbit coupling", "program": "dft", "known_error": "In our tests HSE06 closed several narrow gaps, of up to 0.3 eV, and an optical one of 0.75 eV. A zero can also be false where the real crystal has a lower symmetry."}, "notes": ["The remaining notes are on the crystal's structure and ground state.", "r²SCAN puts the magnetic metals Cr, Fe and Co too low in energy beside many of their compounds, so one that has been made can seem unstable, most of all where that element is among its competing phases.", "r²SCAN can give a metal moments that are too large, or that the real one lacks, and can choose the wrong order."], "caution": "The crystal's structure or ground state is in some doubt; see the notes after the results.", "structure": {"cell": {"a": 2.701, "c": 11.066}, "sites": [["Co", "2a", 0, 0, 0], ["Rh", "2a", 0, 0, 0.3494], ["Pd", "2a", 0, 0, 0.6643]], "relaxed_in": "r²SCAN", "starting_structure": "a calculated one from the Alexandria database"}, "values": {"band_gap_eV": 0.0}, "ground_state": {"method": "r²SCAN", "program": "dft", "energy_above_hull_meV_per_atom": 37, "band_gap_eV": 0.0, "magnetic_order": "ferromagnetic"}, "notes_on_the_results": {"notes": ["Neither spin has a gap at the Fermi level in HSE06.", "The remaining notes are on the crystal's structure and ground state.", "The ground state leaves out spin–orbit coupling, which is strong on Rh, and can change or remove the moments, and with them the order and any gap."]}, "run_times": {"this_property": ["HSE06 single point with band energies (3 atoms, 512 k-points, bands at 7 k-points, spin-polarised): 39 s on 16 vCPUs (Intel Xeon).", "HSE06 single point (3 atoms, 512 k-points, spin-polarised): 19 s on 16 vCPUs (Intel Xeon).", "Together these used 15 vCPU-minutes."]}}